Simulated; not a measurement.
{"formula": "Mn2(SO4)3", "space_group": "C2/c", "property": "a calculation that gave no result", "of": {"calculation": "a search for hops in a learned potential", "settings": {"ion": "O", "by": "interstitial"}}, "method": {"name": "a search for hops in a learned potential, for the crystal as relaxed in r²SCAN+U (U = 1.7 eV on Mn)", "program": "UPET 0.3.1, and the DFT code"}, "notes": ["The remaining notes are on the crystal's structure and ground state.", "In our tests on oxides, the gap in r²SCAN with a U missed measured ones by 0.5 eV on average, and was about as often too wide as too narrow.", "r²SCAN+U can choose the wrong magnetic order, or give one to a crystal that really has none."], "caution": "The crystal's structure or ground state is in some doubt; see the notes after the results.", "structure": {"cell": {"a": 13.095, "b": 8.308, "c": 9.038, "beta": 120.29}, "sites": [["Mn", "8f", 0.1183, 0.2501, 0.0386], ["S", "4e", 0, 0.0288, 0.25], ["S", "8f", 0.1455, 0.3933, 0.6616], ["O", "8f", 0.02, 0.367, 0.6191], ["O", "8f", 0.0573, 0.1248, 0.1782], ["O", "8f", 0.0936, 0.0747, 0.8853], ["O", "8f", 0.1712, 0.3277, 0.5393], ["O", "8f", 0.1689, 0.4292, 0.1915], ["O", "8f", 0.2175, 0.3244, 0.8399]], "relaxed_in": "r²SCAN+U (U = 1.7 eV on Mn)", "starting_structure": "a calculated one from the Alexandria database"}, "ground_state": {"method": "r²SCAN+U", "program": "dft", "energy_above_hull_meV_per_atom": 42, "magnetic_order": "ferromagnetic"}, "notes_on_the_results": {"notes": ["No barrier is given for interstitial O, since the search in the learned potential failed to reach the saddle of a hop that may decide the barrier. So DFT had no sound path to calculate. The search ran in the learned potential PET-OMat, in a supercell of 68 atoms that repeats every 8.3 Å, with the crystal's lattice held. The interstitial and its saddles were then relaxed again in a cell of 272 atoms (15.5 Å), whose energies are given. The potential has no notion of charge. The interstitial can rest in several forms. Form A is at (0.08, 0.03, 0.01), with 1 Mn at 1.86 Å and 1 O at 1.42 Å. Form B, which is as low, is a pair of O atoms 3.46 Å apart that share one O2 site. Form C, which is 0.29 eV higher, is at (0.10, 0.11, 0.13), with 1 Mn at 1.89 Å and 1 O at 1.42 Å. Form D, which is 0.42 eV higher, is a pair of O atoms 2.30 Å apart that share one O2 site. Form E, which is 0.44 eV higher, is at (0.01, 0.73, 0.16), with 1 Mn at 1.84 Å and 1 O at 1.43 Å. Form H, which is 0.51 eV higher, is spread out, with 3 O atoms off their sites in place of 2, whose sites span 2.45 Å. Form J, which is 0.45 eV higher, is at (0.04, 0.20, 0.09), with 1 Mn at 1.90 Å and 1 O at 1.41 Å. Form K, which is 0.47 eV higher, is at (0.19, 0.41, 0.46), with 1 O at 1.31 Å. Form M, which is 0.66 eV higher, is at (0.66, 0.33, 0.05), with 1 O at 1.33 Å. Form P, which is 0.68 eV higher, is at (0.11, 0.06, 0.56), with 1 O at 1.32 Å. Form F is 0.54 eV higher, G is 0.39 eV higher, I is 0.49 eV higher, L is 0.60 eV higher, N is 0.63 eV higher and O is 0.82 eV higher. Energies are counted from the interstitial's lowest form. The interstitial's lowest hops are one from form B to form D, in which 4 atoms move together, by 0.97, 0.81, 0.79 and 0.78 Å, with its saddle at 0.44 eV in the smaller cell; one from form J to form H, in which 3 atoms move together, by 1.03, 0.98 and 0.89 Å, at 0.52 eV; one from form A to form B, in which 3 atoms move together, by 1.34, 0.81 and 0.79 Å, at 0.76 eV; one from form K to form M, in which 2 atoms move together, by 1.31 and 1.11 Å, at 1.51 eV; one from form D to form E, in which 3 atoms move together, by 2.05, 0.97 and 0.78 Å, at 1.63 eV in the smaller cell. A saddle that is given only for the smaller cell couldn't be followed into the larger. Of 80 candidate hops, 11 were followed to a saddle. As the potential relaxes them, without DFT, the hops that it followed to a saddle cross the crystal along c at 1.79 eV, which is at best an upper limit. That figure doesn't count as a value. As the potential relaxes it, a form of the interstitial has equivalent places 0.4 Å apart, which the search counts as one. No saddle was sought for the step between them, so if the path needs that step, the barrier may be higher. Halfway along, and roughly relaxed by the potential in the smaller cell, 5 hops whose saddles weren't reached lie at 0.45 eV, 0.47 eV (though its saddle is probably over 0.52), 0.47 eV, 0.56 eV and 0.58 eV. The search broke down there, so that is no result. 4 of their bands had their highest images at 1.41 eV, 1.82 eV, 1.65 eV and 1.71 eV when given up, which is no result either. Every barrier, place, length and energy here, but the perfect crystal's, comes from structures that the learned potential relaxed and DFT didn't. Fixed settings of the search for hops, unless a run says otherwise: BFGS relaxes the defect's forms to 0.015 eV/Å or for 150 steps, whichever comes first. Each hop is first relaxed halfway along, in up to 5 of the roomiest ways past the atoms in between. Only hops that may bear on a barrier, and a few more, get a band, by one of those ways. Another way gets one only if its middle lies below that band's top, so a lower way can be missed. A band starts with 5 to 9 images between its ends, and has springs of 1 eV/Å² and the improved tangent. FIRE moves it to 0.3 eV/Å or for 25 steps, and then, with its top image climbing and looser limits for the others, to 0.04 eV/Å or for 80 steps. A band that passes a resting place is split there. A top image that hasn't settled is then moved on its own, by BFGS. A hop is given up if its ends relax to other places, if over 0.12 eV/Å is left on its top image, or if an atom jumps over 2.2 Å between images. In a larger cell BFGS relaxes each form and saddle to 0.01 eV/Å or for 110 steps, with a saddle kept from moving along its unstable mode, or along its band if none is found. It counts as lost there if its fastest atom's distance to one of its 4 nearest neighbours changes by over 0.3 Å. Any band still running 120 minutes into the search is stopped, and so is any relaxation at 180 minutes. Fixed settings of the denser bands in PET-OMat: up to 12 hops that still have no saddle, and may decide the easiest path or the barrier that was asked for, get such bands from two starts, and keep the lower. Those have 7 to 35 images between their ends, whatever number the run has set, and springs of 5 eV/Å². FIRE moves them whole for up to 250 steps, and only then do their top images climb, by BFGS. They are given up 220 minutes into the search, and in this potential the search's other two limits on time are 180 minutes longer than usual. Within one search, any second potential only recalculates the energies, with no atom moved, and its figures aren't given here.", "The remaining notes are on the crystal's structure and ground state.", "The crystal lies 42 meV per atom above another structure of this formula, one from the Materials Project in space group P2_1/c.", "The gap depends on the magnetic order: on the k-points of the final runs in r²SCAN+U, an order with opposed spins at +3.0 meV per Mn has a gap about 0.4 eV wider than the given order's."]}, "run_times": {"this_calculation": ["The learned potential PET-OMat, relaxations and nudged elastic bands for an interstitial's hops, then single points of the smaller cell in MACE-MPA-0 (69 atoms, at least 11 paths, minima and saddles relaxed again with 273 atoms): 3.9 h on 16 vCPUs (AMD EPYC)."]}}